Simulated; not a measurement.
{"formula": "NdB6", "space_group": "Pm-3m", "property": "the elastic constants, and the bulk, shear and Young's moduli", "method": {"name": "small strains, starting from the crystal as relaxed in vdW-DF-cx", "program": "VASP 6.6.1", "run_in": "vdW-DF-cx", "as_run": ["VASP strained the relaxed crystal, in vdW-DF-cx."], "in_general": "The cell is strained slightly along each independent direction, its atoms are relaxed, and the elastic constants are read from the stresses, in the ground state's own method and magnetic order. The moduli are Hill's means for a dense polycrystal at 0 K. They say how a perfect crystal gives at first, and nothing of when it yields or breaks. Our DFT code, VASP or ABINIT gives the forces and stresses, and our own scripts fit the constants to them. Outside our DFT code they also relax the atoms, and they correct VASP's stress for its cutoff.", "caveats": ["Our PAW files hold the 4f electrons of Nd in the core, as those of a trivalent ion, so its 4f moments and levels are left out unless a method treats that shell by name."]}, "notes": ["VASP strained the relaxed crystal, in vdW-DF-cx."], "caution": "Some of these results are doubtful; see the notes after them.", "values": {"bulk_modulus_in_GPa": 177, "shear_modulus_in_GPa": 107, "Young's_modulus_in_GPa": 267}, "structure": {"cell": {"a": 4.126}, "sites": [["Nd", "1a", 0, 0, 0], ["B", "6f", 0.199, 0.5, 0.5]], "relaxed_in": "vdW-DF-cx", "starting_structure": "a measured one from the Crystallography Open Database"}, "notes_on_the_results": {"notes": ["Elastic constants in GPa (atoms relaxed under strains of about 2%): C₁₁ = 467, C₁₂ = 31.6, C₄₄ = 63.7.", "A polycrystal, by Hill's mean: bulk modulus 177 GPa, shear modulus 107 GPa, Young's modulus 267 GPa, Poisson's ratio 0.25. The crystal is so anisotropic that the mean is only a rough guide, since Reuss's and Voigt's bounds put the shear modulus between 88.8 and 125 GPa."]}, "run_times": {"this_calculation": ["The learned potential PET-OMat, finite-difference Hessian to precondition DFT's relaxation, 2 runs (7 atoms): 18 s each on 4 vCPUs (AMD EPYC).", "VASP, vdW-DF-cx relaxation in a fixed cell for the elastic constants, 2 runs (7 atoms, 16×16×16 k-mesh, 3 steps): 2.8 to 4.2 min each on 16 vCPUs (AMD EPYC).", "Together these used 1.9 vCPU-hours."]}}